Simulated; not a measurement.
{"formula": "NaTlZnI4", "space_group": "P2_1/m", "property": "Bader charges", "method": {"name": "r²SCAN+rVV10, with Bader's analysis of the density", "program": "our DFT code", "known_error": "In our tests on over 100 crystals, our DFT code's and VASP's mean charges of an element differed by 0.01 e in the median, and by about 0.3 e at most, in perchlorates, where our DFT code's match a calculation with all the electrons."}, "notes": ["A Bader charge is not an oxidation state: in a salt it's usually smaller, and in an alloy it also counts how the atoms share the space.", "Our own script averages the atoms' charges, and gives any maximum of the density on a bond between two like atoms of a non-metal or metalloid to those atoms.", "The values leave out spin–orbit coupling.", "The remaining notes are on the crystal's structure and ground state.", "Without spin–orbit coupling, the gap in r²SCAN+rVV10 of a halide of Tl or Pb is typically about 10% too narrow.", "With spin–orbit coupling a gap in r²SCAN+rVV10 is usually too narrow, so it needn't be nearer the real one than the gap without."], "structure": {"cell": {"a": 7.453, "b": 7.938, "c": 9.113, "beta": 107.17}, "sites": [["Na", "2e", 0.2384, 0.25, 0.0648], ["Tl", "2e", 0.2221, 0.25, 0.5536], ["Zn", "2e", 0.7738, 0.25, 0.1842], ["I", "2e", 0.5578, 0.25, 0.9036], ["I", "2e", 0.5859, 0.25, 0.3829], ["I", "4f", -0.0078, 0.005, 0.767]], "relaxed_in": "r²SCAN+rVV10", "starting_structure": "a calculated one from the Alexandria database"}, "values": {"mean_charges_e": {"Na": 0.88, "Tl": 0.65, "Zn": 0.8, "I": -0.58}, "mean_basin_volumes_Å3": {"Na": 11.1, "Tl": 32.8, "Zn": 14.9, "I": 49.7}}, "ground_state": {"method": "r²SCAN+rVV10", "program": "our DFT code", "energy_above_hull_meV_per_atom": 23, "magnetic_order": "none"}, "run_times": {"this_property": ["Our DFT code, r²SCAN+rVV10 single point with Bader charges (14 atoms, 80 k-points): 25 s on 16 vCPUs (Intel Xeon)."]}}